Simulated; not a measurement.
{"formula": "Sc3MgFe8", "space_group": "R3m", "property": "electric field gradients and quadrupole couplings", "method": {"name": "r²SCAN", "program": "dft", "known_error": "In our tests on 74 crystals, none a known magnet or with a U, 83 quadrupole couplings lay typically 10% from the measured ones, but small ones can be far off, and in four salts with nearly degenerate d orbitals Fe's Mössbauer splittings were mostly 1.6 to 3 times too large."}, "notes": ["The gradients are for atoms at rest. Vzz is the tensor's principal value of largest size. A coupling is the size of eQVzz/h, for the isotope's tabulated quadrupole moment Q (Stone, IAEA, INDC(NDS)-0833, 2021). A site's number counts its element's sites in the structure's order.", "The gradients are those of the magnetic state, whose order, uneven filling of the orbitals or slight distortion can give a site a gradient or an asymmetry that the structure's symmetry forbids. Where it makes a site's atoms differ, the largest is given. An NQR line leaves out the hyperfine field of that order, which would split it.", "The remaining notes are on the crystal's structure and ground state.", "r²SCAN puts the magnetic metals Cr, Fe and Co too low in energy beside many of their compounds, so one that has been made can seem unstable, most of all where that element is among its competing phases.", "r²SCAN can give a metal moments that are too large, or that the real one lacks, and can choose the wrong order."], "caution": "Some of these results are doubtful; see the notes after them.", "structure": {"cell": {"a": 4.986, "c": 24.427}, "sites": [["Sc", "3a", 0, 0, 0], ["Sc", "3a", 0, 0, 0.1255], ["Sc", "3a", 0, 0, 0.5014], ["Mg", "3a", 0, 0, 0.626], ["Fe", "3a", 0, 0, 0.314], ["Fe", "3a", 0, 0, 0.813], ["Fe", "9b", 0.1656, 0.8344, 0.3964], ["Fe", "9b", 0.1666, 0.8334, 0.8962]], "relaxed_in": "r²SCAN", "starting_structure": "a guess, made by putting other elements into a known structure and scaling its cell"}, "values": {"sites": {"Sc1": {"Vzz_1e21_V_per_m2": -0.02}, "Sc2": {"Vzz_1e21_V_per_m2": -0.07, "asymmetry": 0.0, "Vzz_axis": "along c (towards a neighbouring Sc)", "isotope": "45Sc", "quadrupole_coupling_size_MHz": 0.355, "highest_NQR_line_MHz": 0.076}, "Sc3": {"Vzz_1e21_V_per_m2": 0.16, "asymmetry": 0.0, "Vzz_axis": "along c (towards a neighbouring Mg)", "isotope": "45Sc", "quadrupole_coupling_size_MHz": 0.829, "highest_NQR_line_MHz": 0.178}, "Mg": {"Vzz_1e21_V_per_m2": 0.05, "asymmetry": 0.0, "isotope": "25Mg", "quadrupole_coupling_size_MHz": 0.251, "highest_NQR_line_MHz": 0.075}, "Fe1": {"Vzz_1e21_V_per_m2": -6.92, "asymmetry": 0.0}, "Fe2": {"Vzz_1e21_V_per_m2": -6.58, "asymmetry": 0.0}, "Fe3": {"Vzz_1e21_V_per_m2": -7.06, "asymmetry": 0.2}, "Fe4": {"Vzz_1e21_V_per_m2": -7.02, "asymmetry": 0.27}}}, "ground_state": {"method": "r²SCAN", "program": "dft", "energy_above_hull_meV_per_atom": 39, "magnetic_order": "ferrimagnetic"}, "notes_on_the_results": {"notes": ["At Sc1, a coarser mesh of k-points changes the gradient by 48%.", "At Mg, Fe1, Fe2, Fe3 and Fe4, a coarser mesh of k-points may change the gradient by up to a quarter, or by 0.04 × 10²¹ V/m² where it is small.", "At Sc1 the asymmetry comes out as 0.00, with Vzz along c (towards a neighbouring Sc), and 45Sc's coupling and highest NQR line as 0.08 and 0.017 MHz. Only Vzz is given as a value, and it shows only that the gradient is near zero, since in a metal so small a one may be mostly the k-mesh's noise."]}, "run_times": {"this_property": ["r²SCAN single point with electric field gradients, 2 runs (12 atoms, spin-polarised): 61 s (500 k-points) and 89 s (1,323 k-points) on 16 vCPUs (AMD EPYC)."]}}